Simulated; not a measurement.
{"film": "amorphous InGaZnO₄ of low density (4.75 g/cm³)", "defect": "one added H", "method": "Plane-wave PAW DFT in VASP 6.6.1, with the potentials In_d, Ga_d_GW, Zn, O and H, at 450 eV, in a periodic amorphous cell of about 72 metal atoms, made self-consistent at the one k-point (¼, ¼, ¼). Each run begins with a rough one in PBEsol, which in a charged cell gives a BRMIX warning, as it starts from neutral atoms. Every run is a single point at a structure that r²SCAN relaxed in our DFT code, in a cell that a learned potential had quenched. A defect's structure is a minimum from a search about one site. It needn't be the lowest there, nor its charge the stable one. The cell has one defect for about 100 O, and a uniform background cancels any charge. Its O are matched to the perfect film's by the least movement, which also names any vacant site, and a distance from the defect is from the nearest of that site and its H. r²SCAN and LAK are meta-GGAs, and HSE06 is a screened hybrid. A hyperfine coupling, as ESR or ENDOR sees it, is between the cell's one unpaired electron and a nucleus, with the atoms at rest, scalar relativity and no spin–orbit coupling. It has an isotropic (Fermi contact) part and a dipolar one, and its principal values include both. The core's polarisation is included for O, and left out for the metals. The nuclear g-factors are 5.586 for ¹H, −0.758 for ¹⁷O, 1.231 for ¹¹⁵In, 1.344 for ⁶⁹Ga and 0.350 for ⁶⁷Zn, from PySCF's table. An atom's spin is that within its own sphere, so the atoms' spins add up to less than one, and H's small sphere holds only about 37% of a neutral H atom's. The spread is the share of the atoms over which the spin lies, by the participation ratio of their spins' sizes. The pattern's standard deviation is that in field of all the ESR lines together, resolved splittings included, from the couplings of all the cell's In, Ga and H, taken as those isotopes, over all directions, at a g of 2 and in a much greater field. It isn't one line's width, and where one nucleus gives most of it, ESR may see separate lines. In, Ga and Zn count as bonded to O within 2.65, 2.35 and 2.5 Å, and to H within 2.45, 2.2 and 2.25, and H to O within 1.3.", "film's_making": "The film is modelled by 8 cubic, periodic and stoichiometric cells of 168 atoms, with no surface and no hydrogen of their own. A learned potential cooled each from a melt, at 10 K/ps from 1,900 to 700 K, in a swollen box that it then released, which left it less dense, with wider voids. r²SCAN relaxed the cells to zero pressure, though a cube keeps a shear stress of about 1 GPa, and aged them: it put a vacancy (neutral, and +2) or a proton at each O, or a hydride beside each metal atom, relaxed, undid that and relaxed again, and kept any form that was over 0.04 eV lower with no O–O or metal–metal bond. A wider search can still find lower ones. A sputtered or ALD film isn't made so, and its structure may differ.", "known_errors": "Such a form is almost never the stable one, and many sites have none. Of about 2,100, 99% lay over the mean of the two neighbouring charges in HSE06, and a neutral H atom by 1.7 to 3.2 eV. In eight small radicals in r²SCAN, each element's largest principal values were on average within 3% of those of PySCF with all electrons. In another, whose spin lies in a p orbital of O, r²SCAN's isotropic part there was 50% too large, and HSE06's 4%. At a Zn with spin in its d shell, the core's term that is left out can exceed the isotropic coupling. In six defects' cells in r²SCAN, four k-points moved the largest isotropic coupling by at most 3%, though in three the gap closed, so a larger cell, which wasn't tried, might not hold the electron so. LAK's and HSE06's values are at r²SCAN's structure, and would differ at their own. No second code has repeated a film.", "lab_check": "Against the largest principal values at ten nuclei, of interstitial Zn in ZnSe, H in CaF₂, muonium in MgO and the radicals ZnH, GaO and InO, HSE06's median miss was 5%, with eight within 30%, which passes our bars of 15% and three quarters. r²SCAN's was 5%, and LAK's 6%. But the only Ga and In among them, in GaO and InO, were 46 and 68% too small in HSE06, 30 and 44% in r²SCAN, and 10 and 12% in LAK. We found no measured coupling of a vacancy, or in a film.", "series": "Hyperfine couplings: added H atoms in amorphous InGaZnO₄ of low density (4.75 g/cm³)", "cell": {"name": "cell 5, site 150", "atoms_with_no_defect": "In24 Ga24 Zn24 O96", "side_Å": 13.77, "film's_density_g/cm³": 4.75}, "charge": "0", "hydrogen_is": "H on metal", "about_this_form": ["This form is a minimum in r²SCAN, but not in HSE06. Relaxing it in HSE06 in our DFT code led to another structure, with a move of 0.8 Å. All values here, HSE06's included, are at r²SCAN's structure.", "The perfect film here is a lower form of the cell, to which the search for this defect led."], "electrons": "one fewer than O²⁻, OH⁻, H⁻ and H₂ need, as with a neutral H atom or a hole on O", "spin's_spread": {"r²SCAN": 0.026, "LAK": 0.027, "HSE06": 0.023}, "atom_with_the_most_spin_in_its_sphere": {"r²SCAN": "H 168", "LAK": "H 168", "HSE06": "H 168"}, "nuclei,_which_are_any_H_and_the_atoms_with_the_most_spin_or_contact_density": [{"nucleus": "¹H of atom 168", "neighbours_(and_how_many_O_each_metal_has)": "In at 2.30 Å (5 O); nearest O at 2.24 and 2.29 Å", "spin_in_s,_p_and_d": {"r²SCAN": "0.302 0.001 0.000", "LAK": "0.302 0.001 0.000", "HSE06": "0.311 0.001 0.000"}, "isotropic_coupling_MHz": {"r²SCAN": 1160, "LAK": 1154, "HSE06": 1178}, "principal_values_MHz": {"r²SCAN": [1156, 1161, 1163], "LAK": [1150, 1154, 1157], "HSE06": [1173, 1179, 1181]}}, {"nucleus": "¹⁷O of atom 132", "neighbours_(and_how_many_O_each_metal_has)": "Zn at 1.89 Å (4 O), In at 2.06 Å (5 O), In at 2.11 Å (5 O); H at 2.29 Å", "from_the_defect_Å": 2.29, "in_the_perfect_film": "Zn at 1.90 Å (4 O), In at 2.04 Å (5 O), In at 2.11 Å (5 O)", "moved_from_there_Å": 0.09, "spin_in_s,_p_and_d": {"r²SCAN": "0.006 0.077 0.000", "LAK": "0.006 0.083 0.000", "HSE06": "0.006 0.073 0.000"}, "isotropic_coupling_MHz": {"r²SCAN": -49.1, "LAK": -52.4, "HSE06": -49.8}, "principal_values_MHz": {"r²SCAN": [-33.3, -34.5, -79.5], "LAK": [-36.7, -37.5, -82.9], "HSE06": [-34.6, -35.6, -79.2]}}, {"nucleus": "¹⁷O of atom 133", "neighbours_(and_how_many_O_each_metal_has)": "Ga at 1.91 Å (4 O), Zn at 1.95 Å (4 O), In at 2.15 Å (5 O), In at 2.49 Å (5 O); H at 2.24 Å", "from_the_defect_Å": 2.24, "in_the_perfect_film": "Ga at 1.90 Å (4 O), Zn at 1.95 Å (4 O), In at 2.12 Å (5 O), In at 2.50 Å (5 O)", "moved_from_there_Å": 0.05, "spin_in_s,_p_and_d": {"r²SCAN": "0.003 0.070 0.000", "LAK": "0.003 0.078 0.000", "HSE06": "0.003 0.066 0.000"}, "isotropic_coupling_MHz": {"r²SCAN": -22.2, "HSE06": -22.5}, "principal_values_MHz": {"r²SCAN": [-8.1, -8.2, -50.4], "LAK": [-11.8, -12.2, -56.2], "HSE06": [-9.1, -9.2, -49.3]}}, {"nucleus": "⁶⁷Zn of atom 58", "neighbours": "O at 1.89, 1.93, 2.03 and 2.04 Å; nearest metal In at 2.90 Å", "from_the_defect_Å": 4.15, "in_the_perfect_film": "O at 1.90, 1.93, 2.04 and 2.05 Å; nearest metal In at 2.91 Å", "moved_from_there_Å": 0.05, "spin_in_s,_p_and_d": {"r²SCAN": "0.004 0.007 0.004", "LAK": "0.004 0.007 0.004", "HSE06": "0.004 0.006 0.002"}, "isotropic_coupling_MHz": {"r²SCAN": 16.8, "LAK": 16.6, "HSE06": 14.5}, "principal_values_MHz": {"r²SCAN": [14.9, 15.4, 20.1], "LAK": [14.6, 15.1, 20.0], "HSE06": [13.0, 13.3, 17.3]}}, {"nucleus": "¹¹⁵In of atom 23", "neighbours": "O at 2.07, 2.08, 2.11, 2.12 and 2.22 Å; nearest metal Zn at 3.12 Å", "from_the_defect_Å": 2.6, "in_the_perfect_film": "O at 2.06, 2.08, 2.11, 2.12 and 2.22 Å; nearest metal Zn at 3.12 Å", "moved_from_there_Å": 0.01, "spin_in_s,_p_and_d": {"r²SCAN": "-0.004 -0.004 0.000", "LAK": "-0.004 -0.005 0.000", "HSE06": "-0.004 -0.004 0.000"}, "isotropic_coupling_MHz": {"r²SCAN": -109, "LAK": -102, "HSE06": -104}, "principal_values_MHz": {"r²SCAN": [-106, -108, -113], "LAK": [-99, -102, -106], "HSE06": [-101, -103, -107]}}, {"nucleus": "¹¹⁵In of atom 6", "neighbours": "O at 2.11, 2.11, 2.15, 2.16 and 2.24 Å; nearest metal Zn at 2.92 Å", "from_the_defect_Å": 2.5, "in_the_perfect_film": "O at 2.10, 2.10, 2.12, 2.16 and 2.23 Å; nearest metal Zn at 2.91 Å", "moved_from_there_Å": 0.01, "spin_in_s,_p_and_d": {"r²SCAN": "-0.005 -0.005 0.002", "LAK": "-0.005 -0.005 0.001", "HSE06": "-0.005 -0.004 0.002"}, "isotropic_coupling_MHz": {"r²SCAN": -135, "LAK": -118}, "principal_values_MHz": {"r²SCAN": [-132, -134, -138], "LAK": [-115, -118, -122], "HSE06": [-130, -136]}}, {"nucleus": "¹¹⁵In of atom 17", "neighbours": "O at 2.01, 2.05, 2.10, 2.14 and 2.49 Å; nearest metal Zn at 2.91 Å", "from_the_defect_Å": 2.79, "in_the_perfect_film": "O at 2.01, 2.05, 2.09, 2.15 and 2.50 Å; nearest metal Zn at 2.91 Å", "moved_from_there_Å": 0.01, "spin_in_s,_p_and_d": {"r²SCAN": "-0.002 -0.002 -0.001", "LAK": "-0.002 -0.003 -0.001", "HSE06": "-0.002 -0.002 -0.001"}, "isotropic_coupling_MHz": {"r²SCAN": -56.1, "LAK": -59.9, "HSE06": -51.7}, "principal_values_MHz": {"r²SCAN": [-54.6, -56.2, -57.5], "LAK": [-58.2, -59.9, -61.5], "HSE06": [-50.2, -51.8, -53.2]}}, {"nucleus": "¹¹⁵In of atom 14", "neighbours": "O at 2.06, 2.10, 2.13, 2.18 and 2.23 Å; H at 2.30 Å; nearest metal Ga at 2.90 Å", "in_the_perfect_film": "O at 2.04, 2.10, 2.12, 2.16 and 2.21 Å; nearest metal Ga at 2.89 Å", "moved_from_there_Å": 0.05, "spin_in_s,_p_and_d": {"r²SCAN": "-0.008 -0.002 0.007", "LAK": "-0.008 -0.003 0.007", "HSE06": "-0.007 -0.002 0.007"}, "isotropic_coupling_MHz": {"r²SCAN": -220, "LAK": -205, "HSE06": -199}, "principal_values_MHz": {"r²SCAN": [-207, -225, -228], "LAK": [-192, -210, -214], "HSE06": [-184, -205, -208]}}], "ESR_pattern's_standard_deviation_mT": {"whole": {"r²SCAN": 35.9, "LAK": 34.2, "HSE06": 34.5}, "without_the_nucleus_that_adds_most": {"r²SCAN": 27.9, "LAK": 26.9, "HSE06": 27.3}}, "run_times": ["r²SCAN single point with spin, and hyperfine couplings, in VASP (169 atoms): 1,790 s on 16 vCPUs (AMD EPYC).", "LAK single point with spin, and hyperfine couplings, in VASP (169 atoms): 2,197 s on 16 vCPUs (Intel Xeon).", "HSE06 single point with spin, and hyperfine couplings, in VASP (169 atoms): 4,782 s on 32 vCPUs (Intel Xeon)."]}